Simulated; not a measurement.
{"formula": "Sr2CaIn2As4", "space_group": "C2/m", "property": "Seebeck coefficient against doping and temperature", "of": {"carriers": "electrons"}, "method": {"name": "Boltzmann equation at a constant relaxation time, on r²SCAN's bands with spin–orbit coupling and without rVV10", "program": "The DFT code and BoltzTraP2 26.3.1", "known_error": "In our tests on 18 doped crystals with gaps under 1 eV in r²SCAN, it missed 76 measured coefficients by 24 μV/K in the median, and nine in ten by under 100."}, "notes": ["BoltzTraP2 interpolated the bands from 447 k-points that symmetry leaves distinct, and misses further points near the edges by about 1 meV.", "The undoped values hang on the gap, and the coefficient above all on the assumption that electrons and holes have the same relaxation time. At 300 K they hold only for a perfect crystal, since a real one's defects can outnumber so few carriers.", "Each mass is that of one parabolic band with as many electrons and the same conductivity or Seebeck coefficient. Those are of the electrons alone, and count the undoped crystal's own among them.", "While one sign of carrier conducts, the coefficient depends on how the relaxation time changes with energy, and not on its length. The second set of values has scattering in proportion to the density of states, which in doped crystals missed measurements by more, nearly always falling short, and sometimes had the wrong sign.", "Doping only moves the Fermi level in the static crystal's bands, which is crude at 10²¹ per cm³. Phonon drag and polarons are left out, and whether the crystal can be so doped or so heated isn't calculated."], "caution": "Some of these results are doubtful; see the notes after them.", "structure": {"cell": {"a": 16.069, "b": 4.22, "c": 7.514, "beta": 108.08}, "sites": [["Sr", "4i", 0.1218, 0, 0.5473], ["Ca", "2a", 0, 0, 0], ["In", "4i", 0.3331, 0, 0.0019], ["As", "4i", 0.2174, 0, 0.2253], ["As", "4i", 0.4797, 0, 0.2697]], "relaxed_in": "r²SCAN+rVV10", "starting_structure": "a calculated one from the Alexandria database"}, "values": {"net_doping_per_cm3": [1e+18, 1e+19, 1e+20, 1e+21], "seebeck_coefficient_microvolt_per_K": {"300 K": [-401, -210, -79, -19], "600 K": [-385, -315, -158, -44], "900 K": [-146, -296, -210, -68]}, "seebeck_coefficient_with_scattering_by_density_of_states_microvolt_per_K": {"300 K": [-354, -166, -19, -5], "600 K": [-381, -241, -70, -14], "900 K": [-221, -254, -120, -21]}, "seebeck_coefficient_by_axis_microvolt_per_K": {"best conducting": {"300 K": [-400, -209, -85, -18], "600 K": [-483, -324, -170, -40], "900 K": [-380, -371, -221, -61]}, "second": {"300 K": [-400, -208, -62, -26], "600 K": [-228, -287, -118, -58], "900 K": [153, -134, -164, -90]}, "third": {"300 K": [-428, -234, -79, -54], "600 K": [-37, -308, -141, -107], "900 K": [156, -58, -195, -144]}}, "conductivity_over_relaxation_time_1e18_per_ohm_m_s": {"300 K": [0.098, 0.96, 8.2, 54], "600 K": [0.12, 0.86, 7.7, 53], "900 K": [0.59, 0.98, 7.0, 50]}, "conductivity_over_relaxation_time_by_axis_1e18_per_ohm_m_s": {"best conducting": {"300 K": [0.21, 2.0, 17, 150], "600 K": [0.23, 1.9, 17, 140], "900 K": [0.99, 2.1, 16, 130]}, "second": {"300 K": [0.076, 0.75, 6.0, 13], "600 K": [0.095, 0.61, 4.8, 16], "900 K": [0.6, 0.69, 3.8, 17]}, "third": {"300 K": [0.011, 0.11, 1.2, 3.3], "600 K": [0.022, 0.11, 1.0, 4.9], "900 K": [0.17, 0.17, 0.87, 6.0]}}, "undoped_seebeck_coefficient_microvolt_per_K": {"300 K": -288, "600 K": -152, "900 K": -112}, "undoped_seebeck_coefficient_with_scattering_by_density_of_states_microvolt_per_K": {"300 K": -623, "600 K": -314, "900 K": -207}, "undoped_seebeck_coefficient_by_axis_microvolt_per_K": {"best conducting": {"300 K": -810, "600 K": -486, "900 K": -373}, "second": {"300 K": 171, "600 K": 173, "900 K": 190}, "third": {"300 K": 482, "600 K": 258, "900 K": 178}}, "undoped_conductivity_over_relaxation_time_1e18_per_ohm_m_s": {"300 K": 0.00029, "600 K": 0.07, "900 K": 0.57}, "undoped_conductivity_over_relaxation_time_by_axis_1e18_per_ohm_m_s": {"best conducting": {"300 K": 0.00044, "600 K": 0.11, "900 K": 0.91}, "second": {"300 K": 0.00033, "600 K": 0.079, "900 K": 0.62}, "third": {"300 K": 0.00011, "600 K": 0.024, "900 K": 0.18}}, "undoped_carriers_of_each_sign_per_cm3": {"300 K": 2000000000000000.0, "600 K": 5.3e+17, "900 K": 4.8e+18}, "fermi_level_above_the_conduction_band_bottom_eV": {"300 K": [-0.06, 0.01, 0.14, 0.42], "600 K": [-0.16, -0.05, 0.11, 0.41], "900 K": [-0.19, -0.13, 0.06, 0.39]}, "conductivity_mass_in_electron_masses": {"300 K": [0.29, 0.29, 0.34, 0.52], "600 K": [0.33, 0.33, 0.37, 0.53], "900 K": [0.37, 0.37, 0.4, 0.56]}, "seebeck_mass_in_electron_masses": {"300 K": [0.49, 0.48, 0.59, 0.63], "600 K": [0.57, 0.58, 0.71, 0.73], "900 K": [0.69, 0.69, 0.76, 0.78]}, "highest_power_factor_over_relaxation_time_1e10_W_per_m_K2_s": {"300 K": 9.6, "600 K": 24, "900 K": 37}, "doping_at_that_power_factor_per_cm3": {"300 K": 3e+20, "600 K": 3e+20, "900 K": 3e+20}, "seebeck_coefficient_at_that_power_factor_microvolt_per_K": {"300 K": -68, "600 K": -110, "900 K": -142}, "with_a_coefficient_of_at_least_100_microvolt_per_K": {"highest_power_factor_over_relaxation_time_1e10_W_per_m_K2_s": {"300 K": 4.7}, "doping_at_that_power_factor_per_cm3": {"300 K": 3e+19}, "seebeck_coefficient_at_that_power_factor_microvolt_per_K": {"300 K": -142}}, "gap_of_these_bands_eV": 0.47}, "ground_state": {"method": "r²SCAN+rVV10", "program": "dft", "energy_above_hull_meV_per_atom": 60, "magnetic_order": "none"}, "notes_on_the_results": {"notes": ["The undoped crystal's own electrons and holes change the coefficient by 10 μV/K or more up to 10¹⁸ per cm³ at 600 K and up to 10¹⁹ at 900 K, and the second set's often at heavier doping and lower temperature too. Those values hang on the gap, and on giving electrons and holes the same relaxation time. r²SCAN usually makes a gap too narrow. HSE06 gives these bands a gap of 0.73 eV.", "The bands have a gap of 0.47 eV, against a gap of 0.47 eV without spin–orbit coupling.", "Within 0.3 eV of their bottom, the conduction bands have minima at the zone-boundary point k = (1, 0, −0.5) (one valley), at Γ (one valley, 0.19 eV higher) and at the zone-boundary point k = (1, 0, 0) (one valley, 0.19 eV higher). Here k is in the reciprocal axes of the conventional cell. Valleys with a barrier of under 15 meV between them count as one.", "The values without an axis are for grains of all orientations side by side. In so low a symmetry the axes are the conductivity's principal ones, which are found anew at each doping and temperature. It can conduct under 5% as well along the third as it does at best, so the coefficient there is of little use, and a few carriers of the other sign can set it.", "The highest power factor is sought among the dopings of 10¹⁷ to 10²¹ per cm³ that give the coefficient the carriers' own sign, and leave the Fermi level within 0.5 eV of the gap. At 300 K its coefficient is under 100 μV/K in size, so the carriers' own conduction of heat would leave a poor thermoelectric.", "The remaining notes are on the crystal's structure and ground state.", "In r²SCAN+rVV10, a gap as narrow as this crystal's is often half the real one, or less."]}, "run_times": {"this_property": ["r²SCAN single point, 2 runs (9 atoms): 10 s (36 k-points) and 23 s (160 k-points) on 4 vCPUs (AMD EPYC).", "r²SCAN single point with band energies (9 atoms, 96 k-points, bands at 178 k-points): 14 s on 16 vCPUs (AMD EPYC).", "r²SCAN single point with band energies, 2 runs (9 atoms, 96 k-points): 20 s (bands at 15 k-points) and 24 s (bands at 42 k-points) on 4 vCPUs (AMD EPYC).", "r²SCAN+SOC single point with band energies, 3 runs (9 atoms, 80 k-points): from 31 s (bands at 50 k-points) to 2.0 min (bands at 261 k-points) on 16 vCPUs (Intel Xeon), summing to 4.0 min.", "BoltzTraP2, band interpolation and Boltzmann transport (9 atoms, 7 bands, 447 irreducible k-points): 6 s on 4 vCPUs (AMD EPYC).", "BoltzTraP2, band interpolation and search for valleys (9 atoms, 7 bands, 447 irreducible k-points): 4 s on 4 vCPUs (AMD EPYC).", "Together these used 73 vCPU-minutes."]}}